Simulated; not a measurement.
{"material": "amorphous SiO₂/largely crystalline HfO₂ with an oxide layer of 75% Al and 25% V", "family": "dipole layers between amorphous silica and largely crystalline hafnia", "design": {"dopant": "V", "codopant": "Al", "share": 75}, "added_cations_1e14_per_cm2": {"Al": 5.44, "V": 1.81}, "method": "Learned potentials made this structure. NEP89 quenched the two films, and PET-MAD relaxed them, and then, with every mass set to 25 u, melted the middle of the stack at 5000 K, held it at 3200 K for 4.5 ps, cooled it to 1400 K in 9 ps and then to 100 K, and relaxed it. r²SCAN at 500 eV (PAW, Γ point, dipole correction) then relaxed it for up to 12 steps, towards 0.12 eV/Å. Atoms tagged 0 stayed where the potentials put them, and those tagged 2 moved as one body. The undoped stacks' and crystalline oxides' values were calculated beforehand in the DFT code, with the same PAW files. A threshold shift is the vacuum step of a blank, which is the same stack with a layer of HfO₂, less this stack's.", "check_against_measurements": "This method missed its check: for six elements, differences between mean shifts were 0.32 V off, where 0.25 was allowed and predicting no change gives 0.44. That supports a large change's direction, and not its size. The other quantities are unchecked. Measured with Al alone, in other stacks: +40 mV for each 10¹⁴/cm² (Suarez-Segovia et al., IEEE Electron Device Letters), and +0.12 V for 0.56 nm of its oxide (Zheng et al., IEEE Transactions on Electron Devices, 2022). No measured shift was compared for V.", "limits": "There is no silicon channel, gate metal or fixed charge, and the layer was put at the interface by hand. The potentials have no explicit long-range electrostatics. PET-MAD's energies favour large dipoles more than r²SCAN's do, so it probably exaggerates differences between layers. The slab's free faces can set its gap. The melt's height is fixed by an assumed volume for each oxide, which the added thickness mostly repeats.", "note": "This is one small glass. Its step scatters from glass to glass by 0.6 to 1.2 V, depending on the layer, so only the mean of many is a prediction. A state's shares are as the DFT code divides it among the atoms, and another division would give other shares.", "zero_of_the_shifts": "The blank only adds HfO₂ to HfO₂, which should shift nothing, yet its vacuum step lies 0.26 ± 0.05 V from that of the stack with no layer, for an unknown cause. So the zero of these shifts is unsure by about that much, and those from the blank were mostly more negative than the measured ones.", "threshold_shift_of_all_cells_V": {"mean": 0.284, "standard_error": 0.077, "cells": 127, "mean_from_the_stack_with_no_layer": 0.555}, "r2SCAN": {"vacuum_step_hafnia_less_silica_eV": -1.538, "slab_gap_eV": 1.653, "highest_filled_state_shares": {"O": 0.94, "Si": 0.02, "Hf": 0.01, "V": 0.02, "Al": 0.01}, "lowest_empty_state_shares": {"O": 0.25, "Si": 0.0, "Hf": 0.01, "V": 0.72, "Al": 0.01}, "threshold_shift_V": -0.05, "largest_force_left_eV_per_angstrom": 1.018, "dopants": {"Al": {"effective_coordination_number": 3.93, "oxygen_bond_angstrom": 1.773, "share_of_its_oxygens_on_Si": 0.38, "share_of_its_oxygens_on_Hf": 0.48}, "V": {"effective_coordination_number": 3.8, "oxygen_bond_angstrom": 1.734, "share_of_its_oxygens_on_Si": 0.12, "share_of_its_oxygens_on_Hf": 0.25}}, "Si_O_Si_bridges": 40, "oxygens_on_one_Si": 16, "O_O_bonds": 0}, "structure_from_the_learned_potentials": {"cell_angstrom": [10.5, 10.5, 29.0], "elements": "O Si O O Si O O O O O O O Si Si O O Si Si O O Si O O O O O O Si Si O Si Si O Si Si Si O Si O O O Si Si O O O O O Si Si O O Si Si O O O O O O Si O O O O Si O O O O Si O O O O Hf O O Hf O O O O O O O Hf O O O O O O Hf O O O O Hf O O O Hf Hf O O Hf Hf O O O O O O O O Hf O Hf O Hf Hf O Hf O Hf O Hf O Hf Hf O Hf O O Hf O Hf Hf O O Hf O Hf O O O O V O V Al O O O Al Al O O Al O Al O O Al O", "tags": "1110101000100111000001001001111110110001010111110001001000010100101100101222221122111122212121221122121111222111111212221222212121112121222112111111111111111111111111", "positions_angstrom": [[1.968, 5.187, 9.996], [10.211, 9.963, 11.169], [0.513, 0.79, 10.609], [10.174, 3.996, 5.341], [8.402, 2.984, 10.655], [6.128, 1.006, 5.819], [5.484, 1.237, 10.215], [4.032, 7.667, 8.442], [0.287, 7.834, 7.657], [8.171, 8.088, 8.006], [0.523, 1.103, 14.028], [9.475, 1.37, 5.732], [5.433, 10.312, 6.713], [2.942, 3.997, 9.532], [9.927, 8.903, 9.963], [6.803, 8.684, 13.626], [9.619, 8.668, 8.406], [2.504, 10.096, 6.974], [2.319, 4.42, 5.719], [2.261, 8.677, 6.172], [0.765, 8.012, 6.112], [7.485, 6.892, 10.242], [1.303, 0.606, 6.602], [10.314, 9.224, 5.501], [8.846, 7.779, 12.367], [5.412, 8.695, 6.395], [7.575, 3.194, 5.643], [1.276, 6.393, 10.839], [4.488, 0.312, 11.079], [4.234, 3.808, 10.496], [8.661, 6.519, 11.379], [1.699, 9.897, 16.728], [9.649, 3.805, 9.954], [4.936, 7.294, 7.138], [5.558, 4.226, 11.333], [1.73, 1.8, 10.87], [6.409, 2.52, 7.945], [6.594, 1.3, 9.006], [6.242, 6.45, 7.585], [2.103, 2.608, 9.509], [8.523, 5.543, 8.565], [8.306, 8.066, 13.878], [10.264, 0.127, 6.386], [7.991, 1.634, 9.762], [1.432, 2.952, 11.99], [3.093, 1.049, 11.35], [5.318, 5.753, 11.754], [5.352, 0.075, 12.486], [9.132, 2.937, 6.049], [0.816, 5.0, 5.973], [6.099, 10.469, 8.196], [2.057, 7.727, 10.275], [6.217, 2.586, 6.32], [9.75, 4.507, 8.438], [10.151, 6.359, 10.636], [9.269, 3.171, 7.653], [0.504, 5.069, 7.571], [4.152, 6.164, 6.261], [0.719, 6.55, 5.409], [4.186, 9.325, 10.501], [3.755, 4.588, 6.492], [1.534, 6.021, 12.395], [2.544, 9.824, 8.567], [3.454, 4.271, 8.056], [0.593, 9.339, 12.352], [7.463, 6.754, 8.578], [6.947, 3.806, 10.63], [2.726, 9.075, 17.693], [3.888, 0.28, 6.572], [4.923, 3.544, 5.993], [3.164, 8.595, 9.467], [9.679, 10.195, 7.848], [6.267, 0.619, 19.874], [2.786, 2.471, 21.639], [0.061, 2.463, 21.834], [4.19, 7.712, 22.129], [2.819, 0.714, 23.59], [8.07, 0.715, 23.591], [7.398, 0.018, 13.066], [3.158, 2.708, 14.169], [0.054, 5.959, 21.838], [8.064, 4.214, 23.605], [8.091, 3.994, 15.263], [4.959, 4.266, 20.07], [2.394, 3.986, 16.546], [0.27, 2.457, 18.276], [9.437, 4.21, 22.13], [2.814, 4.211, 23.6], [0.38, 0.708, 23.649], [8.252, 5.347, 12.445], [2.778, 5.957, 21.642], [8.828, 2.644, 12.181], [8.028, 5.957, 21.644], [5.623, 6.197, 19.424], [8.037, 2.473, 21.644], [0.061, 9.458, 21.83], [9.078, 9.447, 14.288], [4.308, 7.67, 20.023], [1.528, 2.462, 23.222], [8.067, 7.71, 23.595], [9.663, 7.794, 19.989], [5.626, 7.717, 23.659], [3.753, 4.151, 17.965], [0.695, 9.528, 19.671], [10.398, 5.437, 17.665], [7.571, 2.454, 17.888], [4.19, 4.214, 22.129], [6.779, 2.465, 23.226], [5.307, 9.462, 21.838], [2.222, 0.874, 16.32], [3.009, 10.362, 13.787], [4.039, 6.233, 18.044], [6.891, 7.668, 19.283], [10.156, 4.215, 20.161], [3.61, 5.088, 13.909], [0.376, 7.711, 23.654], [1.794, 4.311, 13.319], [5.63, 0.714, 23.652], [9.442, 7.708, 22.126], [5.623, 4.214, 23.658], [7.486, 9.555, 19.552], [4.196, 0.715, 22.126], [2.815, 7.71, 23.597], [6.774, 5.963, 23.23], [5.312, 2.466, 21.836], [9.356, 2.442, 14.134], [5.304, 5.965, 21.843], [1.176, 2.72, 19.983], [2.785, 9.461, 21.641], [0.188, 6.081, 19.49], [0.457, 3.795, 16.72], [4.174, 7.842, 13.647], [1.527, 9.458, 23.222], [1.549, 0.734, 20.036], [8.037, 9.461, 21.642], [9.225, 1.073, 17.756], [0.373, 4.209, 23.656], [9.447, 0.71, 22.124], [6.777, 9.462, 23.224], [4.52, 2.344, 18.331], [9.38, 0.293, 19.876], [1.523, 5.958, 23.226], [2.247, 4.229, 19.273], [6.09, 2.533, 19.383], [6.169, 4.65, 17.927], [8.377, 6.807, 14.832], [7.985, 10.063, 17.75], [1.173, 9.154, 15.402], [4.496, 9.526, 13.906], [0.321, 4.004, 14.603], [4.712, 3.67, 14.265], [7.728, 5.345, 14.155], [5.414, 3.228, 15.743], [9.751, 2.118, 16.137], [5.956, 5.367, 14.342], [2.249, 1.212, 14.62], [0.319, 9.768, 14.009], [8.746, 10.438, 11.706], [5.088, 9.915, 15.321], [4.846, 6.304, 13.333], [7.741, 1.361, 14.385], [3.183, 7.689, 18.657], [1.595, 7.542, 19.411], [0.345, 10.081, 17.739], [6.971, 3.66, 16.647], [5.489, 3.278, 12.773]]}, "structure_after_r2SCAN": {"cell_angstrom": [10.5, 10.5, 29.0], "elements": "O Si O O Si O O O O O O O Si Si O O Si Si O O Si O O O O O O Si Si O Si Si O Si Si Si O Si O O O Si Si O O O O O Si Si O O Si Si O O O O O O Si O O O O Si O O O O Si O O O O Hf O O Hf O O O O O O O Hf O O O O O O Hf O O O O Hf O O O Hf Hf O O Hf Hf O O O O O O O O Hf O Hf O Hf Hf O Hf O Hf O Hf O Hf Hf O Hf O O Hf O Hf Hf O O Hf O Hf O O O O V O V Al O O O Al Al O O Al O Al O O Al O", "tags": "1110101000100111000001001001111110110001010111110001001000010100101100101222221122111122212121221122121111222111111212221222212121112121222112111111111111111111111111", "positions_angstrom": [[1.938, 5.224, 9.991], [10.274, 9.94, 11.173], [0.466, 0.808, 10.57], [10.174, 3.996, 5.341], [8.357, 3.002, 10.591], [6.128, 1.006, 5.819], [5.421, 1.322, 10.14], [4.032, 7.667, 8.442], [0.287, 7.834, 7.657], [8.171, 8.088, 8.006], [0.727, 1.113, 13.956], [9.475, 1.37, 5.732], [5.433, 10.312, 6.713], [2.885, 4.022, 9.51], [9.943, 8.9, 9.96], [6.938, 9.417, 13.633], [9.619, 8.668, 8.406], [2.504, 10.096, 6.974], [2.319, 4.42, 5.719], [2.261, 8.677, 6.172], [0.765, 8.012, 6.112], [7.498, 6.928, 10.224], [1.303, 0.606, 6.602], [10.314, 9.224, 5.501], [8.675, 7.918, 12.356], [5.412, 8.695, 6.395], [7.575, 3.194, 5.643], [1.29, 6.456, 10.838], [4.427, 0.421, 11.063], [4.154, 3.788, 10.503], [8.662, 6.638, 11.388], [1.92, 10.091, 16.654], [9.638, 3.795, 9.963], [4.936, 7.294, 7.138], [5.553, 4.21, 11.214], [1.643, 1.86, 10.832], [6.409, 2.52, 7.945], [6.594, 1.3, 9.006], [6.242, 6.45, 7.585], [1.996, 2.668, 9.466], [8.523, 5.543, 8.565], [8.282, 8.442, 13.868], [10.264, 0.127, 6.386], [7.982, 1.58, 9.786], [1.275, 3.001, 11.956], [3.018, 1.142, 11.306], [5.365, 5.749, 11.584], [5.343, 0.379, 12.416], [9.132, 2.937, 6.049], [0.816, 5.0, 5.973], [6.099, 10.469, 8.196], [2.089, 7.762, 10.267], [6.217, 2.586, 6.32], [9.75, 4.507, 8.438], [10.162, 6.442, 10.674], [9.269, 3.171, 7.653], [0.504, 5.069, 7.571], [4.152, 6.164, 6.261], [0.719, 6.55, 5.409], [4.19, 9.411, 10.501], [3.755, 4.588, 6.492], [1.59, 6.097, 12.386], [2.544, 9.824, 8.567], [3.454, 4.271, 8.056], [0.726, 9.325, 12.307], [7.463, 6.754, 8.578], [6.935, 3.838, 10.464], [2.766, 9.323, 17.839], [3.888, 0.28, 6.572], [4.923, 3.544, 5.993], [3.197, 8.629, 9.473], [9.679, 10.195, 7.848], [6.622, 0.734, 19.741], [3.001, 2.69, 21.463], [0.276, 2.682, 21.658], [4.405, 7.931, 21.953], [3.034, 0.933, 23.414], [8.285, 0.934, 23.414], [7.357, 0.712, 12.687], [3.266, 2.792, 13.987], [0.269, 6.178, 21.662], [8.279, 4.433, 23.429], [8.222, 4.141, 15.132], [5.324, 4.46, 19.89], [2.614, 4.152, 16.324], [0.435, 2.673, 18.142], [9.652, 4.429, 21.953], [3.029, 4.43, 23.424], [0.595, 0.927, 23.473], [8.347, 5.397, 12.409], [2.993, 6.176, 21.466], [8.552, 2.538, 12.147], [8.243, 6.176, 21.468], [5.768, 6.362, 19.168], [8.252, 2.692, 21.468], [0.276, 9.677, 21.654], [9.427, 9.396, 14.484], [4.489, 7.842, 19.856], [1.743, 2.681, 23.046], [8.282, 7.929, 23.419], [9.714, 8.156, 19.775], [5.841, 7.936, 23.483], [4.048, 4.258, 17.7], [0.964, 9.765, 19.486], [10.61, 5.652, 17.464], [7.779, 2.682, 17.776], [4.405, 4.433, 21.953], [6.994, 2.684, 23.05], [5.522, 9.681, 21.661], [2.46, 1.046, 16.216], [3.341, 10.417, 13.753], [4.103, 6.379, 17.892], [7.101, 7.769, 19.081], [10.388, 4.471, 19.975], [3.693, 5.147, 13.765], [0.591, 7.93, 23.478], [1.889, 4.358, 13.228], [5.845, 0.933, 23.476], [9.657, 7.927, 21.95], [5.838, 4.433, 23.482], [7.813, 9.603, 19.362], [4.411, 0.934, 21.949], [3.03, 7.929, 23.42], [6.989, 6.182, 23.053], [5.526, 2.685, 21.66], [9.588, 2.495, 14.059], [5.519, 6.184, 21.667], [1.407, 2.932, 19.808], [3.0, 9.68, 21.465], [0.128, 6.356, 19.269], [0.692, 3.969, 16.589], [4.506, 7.941, 13.394], [1.742, 9.677, 23.045], [1.787, 0.965, 19.866], [8.252, 9.68, 21.466], [9.413, 1.244, 17.626], [0.588, 4.428, 23.479], [9.662, 0.929, 21.948], [6.992, 9.681, 23.047], [4.846, 2.478, 18.181], [9.66, 0.492, 19.705], [1.738, 6.177, 23.05], [2.645, 4.213, 19.076], [6.366, 2.622, 19.305], [6.25, 4.92, 17.561], [7.964, 7.095, 14.709], [8.216, 10.209, 17.58], [1.553, 9.228, 15.35], [4.83, 9.542, 13.976], [0.42, 4.153, 14.509], [4.843, 3.735, 14.135], [7.77, 5.506, 14.078], [5.556, 3.22, 15.58], [9.964, 2.299, 16.008], [5.98, 5.326, 14.177], [2.472, 1.238, 14.486], [0.536, 9.74, 13.999], [8.843, 10.409, 11.758], [5.045, 9.58, 15.542], [4.908, 6.309, 13.148], [7.986, 1.445, 14.382], [3.275, 7.794, 18.587], [1.668, 7.61, 19.313], [0.512, 10.312, 17.562], [7.104, 3.788, 16.492], [5.611, 3.26, 12.639]]}, "run_times": ["melt and quench of 2 cells with the learned potential PET-MAD, 64 runs (166 atoms): 2,394 to 5,449 s each on 4 vCPUs (AMD EPYC, Intel Xeon).", "r²SCAN relaxation, 128 runs (166 atoms): 111 to 646 s each on 16 vCPUs (AMD EPYC, Intel Xeon).", "HSE06 single point, 4 runs (166 atoms): 408 to 1,117 s each on 16 vCPUs (AMD EPYC, Intel Xeon)."]}